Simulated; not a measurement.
{"material": "amorphous Si₆₇Al₂₁Zr₁₂ oxynitride with 64% N", "family": "silicate glasses and oxynitrides", "design": {"base": "Si", "second": "Zr", "second_percent": 12, "third": "Al", "third_percent": 21, "fourth": null, "fourth_percent": 0, "nitrogen": 64}, "nominal_atomic_percent": {"Al": 8.62, "N": 37.72, "O": 21.22, "Si": 27.51, "Zr": 4.93}, "method": "One cell of this glass, which learned potentials quenched from the melt and DFT then relaxed. One cell's values scatter about the glass's. Springs kept the hot anions from pairing. So fast a quench leaves more disorder than a real glass has, and the composition may really crystallise or unmix. VASP then calculated the cells in r²SCAN+rVV10 at one k-point, without spin. A cell counts as relaxed if no force is over 0.15 eV/Å. A learned potential proposes how the ions follow a strain or a field, and directions in which it slides are pinned. That can leave one cell's modulus a fifth too high. The moduli are Voigt's averages, an upper bound. Neighbours are counted within 1.32 times the cation's usual distance to its three nearest anions, and their means are over the cations. The mean bond length averages each kind of bond's median. The formation energy is from the elements' crystals and molecules, whose runs had their own cutoff and k-meshes, with no correction. The electrons' responses are plain r²SCAN's. The spectrum is of independent electrons on a finer mesh, with the empty bands raised by HSE06's shift. Tauc's line is fitted where α is 30,000 to 200,000 per cm, and no gap is given where it ends well below the cells' lowest transitions. The index is at 633 nm, from ε∞ in a finite field, with that spectrum's dispersion.", "check_against_measurements": {"summary": "Against measurements on dense films and bulk glasses of oxides and oxynitrides, this method's mean error, and its root-mean-square error in a change, were: density 1% low and 5% (45 cases); Young's modulus 18% low and 21% (29 cases); index 1% high and 3% (34 cases); dielectric constant κ 3% low and 37% (76 cases); Tauc gap 13% low and 23% (31 cases, and 1 with no value). Over amorphous materials of all sorts, they were 1% high and 2% for 50 bond lengths, and 1% high and 13% for 53 coordination numbers. No formation energy or thermal conductivity was compared.", "properties": {"density": {"bar": "met", "least_change_taken_as_resolved": "12%"}, "Young's modulus": {"bar": "missed, with an error in a change of 21% (23% among films), against a bar of 11% and 64% for predicting no change", "least_change_taken_as_resolved": "26%"}, "refractive index": {"bar": "missed, with an error in a change of 4.1% among films, against a bar of 3.5% and 19% for predicting no change", "least_change_taken_as_resolved": "7%"}, "dielectric constant κ": {"bar": "missed, with an error in a change of 37% (45% among films), against a bar of 15% and 90% for predicting no change", "least_change_taken_as_resolved": "45%"}, "Tauc gap": {"bar": "missed, with an error in a change of 23%, against a bar of 9% and 39% for predicting no change", "least_change_taken_as_resolved": "26%"}, "mean bond length": {"bar": "missed, with an error in a change of 2.7% among films, against a bar of 2% and 22% for predicting no change", "least_change_taken_as_resolved": "4%"}, "mean coordination number": {"bar": "missed, with an error in a change of 13% (15% among films), against a bar of 10% and 69% for predicting no change", "least_change_taken_as_resolved": "17%"}}}, "atoms_in_the_cell": {"Al": 9, "N": 37, "O": 22, "Si": 27, "Zr": 5}, "density_g_per_cm3": 3.324, "youngs_modulus_gpa": 184.645, "mean_coordination": 4.317, "mean_bond_length_angstrom": 1.828, "formation_energy_ev_per_atom": -1.847, "bulk_modulus_gpa": 129.295, "shear_modulus_gpa": 73.156, "failures": [], "structure_from_the_learned_potential": {"cubic_cell_side_angstrom": 10.515, "positions_angstrom": {"Al": [[3.893, 8.95, 5.337], [9.756, 5.961, 0.496], [0.472, 3.927, 9.361], [1.158, 1.781, 0.345], [6.552, 1.463, 4.646], [1.273, 7.47, 1.59], [4.38, 0.423, 2.514], [3.69, 7.778, 2.875], [9.673, 5.439, 7.317]], "N": [[8.589, 6.95, 6.853], [7.867, 4.58, 6.826], [1.28, 4.037, 3.69], [3.239, 1.598, 3.462], [7.017, 9.282, 1.104], [3.058, 0.037, 5.858], [6.109, 0.435, 3.206], [0.162, 2.572, 5.418], [0.531, 5.632, 5.84], [7.149, 8.484, 9.159], [6.461, 0.843, 6.435], [10.448, 8.237, 5.06], [2.293, 6.679, 8.949], [2.623, 9.396, 9.093], [5.997, 0.462, 9.338], [1.316, 1.165, 7.543], [5.264, 6.583, 2.3], [8.664, 0.214, 10.105], [7.621, 2.954, 9.493], [2.099, 6.809, 3.487], [5.721, 6.766, 7.223], [1.976, 3.286, 10.136], [3.98, 5.438, 0.167], [3.35, 4.274, 2.409], [3.442, 9.519, 3.49], [6.904, 5.878, 4.786], [2.544, 7.806, 6.074], [9.061, 1.532, 7.605], [0.784, 0.181, 4.093], [6.893, 5.339, 9.543], [0.125, 8.206, 7.846], [3.826, 0.397, 0.673], [4.041, 1.196, 8.167], [0.237, 7.755, 0.09], [8.955, 10.153, 2.933], [2.951, 8.075, 1.012], [10.229, 5.633, 9.173]], "O": [[4.812, 7.644, 4.54], [3.508, 4.389, 8.229], [4.069, 5.039, 5.897], [5.701, 3.463, 7.494], [4.781, 7.66, 9.517], [0.08, 3.681, 7.674], [1.046, 2.214, 2.061], [8.522, 7.133, 1.086], [4.608, 2.845, 10.196], [10.173, 2.366, 9.999], [0.286, 8.575, 2.455], [8.663, 9.643, 6.435], [5.109, 9.264, 7.294], [6.57, 3.194, 4.552], [1.137, 10.491, 0.541], [8.372, 1.271, 4.943], [8.817, 4.493, 0.946], [6.187, 4.193, 1.415], [7.101, 8.294, 3.552], [9.099, 4.206, 4.318], [0.899, 5.688, 1.51], [3.352, 2.68, 6.146]], "Si": [[2.882, 1.359, 6.956], [8.804, 1.706, 9.319], [2.492, 0.257, 4.217], [7.134, 9.966, 10.058], [2.367, 2.904, 2.926], [7.398, 4.174, 0.233], [0.065, 2.153, 7.043], [0.636, 7.143, 9.082], [5.81, 8.087, 8.248], [3.399, 6.996, 10.181], [7.598, 4.319, 5.009], [7.233, 9.751, 2.754], [1.264, 7.064, 5.103], [3.458, 3.978, 9.861], [8.154, 0.657, 6.475], [4.256, 3.782, 6.871], [5.463, 0.369, 7.693], [1.938, 5.268, 2.765], [9.521, 8.27, 6.573], [10.282, 9.356, 3.774], [7.148, 6.259, 6.463], [6.13, 7.007, 3.786], [6.995, 4.078, 8.299], [2.619, 9.738, 0.192], [0.19, 4.218, 4.947], [4.759, 5.013, 1.658], [4.532, 1.238, 9.85]], "Zr": [[3.573, 6.419, 7.223], [6.72, 7.154, 0.289], [9.487, 9.217, 0.848], [10.022, 1.689, 3.674], [1.686, 9.484, 7.467]]}}, "structure_relaxed_by_dft": {"cubic_cell_side_angstrom": 10.516, "positions_angstrom": {"Al": [[3.894, 8.953, 5.334], [9.769, 5.961, 0.506], [0.463, 3.928, 9.355], [1.144, 1.794, 0.357], [6.542, 1.464, 4.644], [1.282, 7.473, 1.602], [4.379, 0.426, 2.517], [3.697, 7.78, 2.88], [9.673, 5.432, 7.311]], "N": [[8.595, 6.957, 6.868], [7.87, 4.579, 6.813], [1.296, 4.047, 3.7], [3.242, 1.602, 3.47], [7.022, 9.276, 1.11], [3.064, 0.035, 5.862], [6.114, 0.444, 3.191], [0.171, 2.553, 5.404], [0.518, 5.625, 5.834], [7.144, 8.479, 9.183], [6.453, 0.838, 6.431], [10.449, 8.228, 5.061], [2.275, 6.65, 8.958], [2.65, 9.383, 9.093], [5.996, 0.456, 9.345], [1.313, 1.168, 7.544], [5.265, 6.587, 2.298], [8.67, 0.212, 10.114], [7.623, 2.958, 9.483], [2.104, 6.817, 3.486], [5.74, 6.768, 7.213], [1.966, 3.287, 10.142], [3.982, 5.436, 0.165], [3.359, 4.28, 2.412], [3.441, 9.52, 3.488], [6.913, 5.878, 4.777], [2.542, 7.801, 6.077], [9.057, 1.527, 7.599], [0.781, 0.183, 4.098], [6.901, 5.352, 9.546], [0.131, 8.214, 7.85], [3.826, 0.4, 0.679], [4.041, 1.198, 8.171], [0.24, 7.743, 0.102], [8.955, 10.136, 2.943], [2.959, 8.076, 1.006], [10.207, 5.634, 9.173]], "O": [[4.815, 7.656, 4.538], [3.498, 4.39, 8.232], [4.049, 5.076, 5.907], [5.695, 3.492, 7.487], [4.771, 7.625, 9.482], [0.066, 3.684, 7.665], [1.044, 2.211, 2.08], [8.525, 7.125, 1.096], [4.6, 2.847, 10.204], [10.172, 2.364, 9.989], [0.31, 8.595, 2.453], [8.67, 9.648, 6.419], [5.113, 9.26, 7.299], [6.553, 3.196, 4.549], [1.14, 10.498, 0.527], [8.363, 1.279, 4.933], [8.829, 4.488, 0.944], [6.198, 4.204, 1.408], [7.1, 8.299, 3.566], [9.096, 4.192, 4.31], [0.896, 5.689, 1.523], [3.351, 2.685, 6.147]], "Si": [[2.883, 1.362, 6.959], [8.802, 1.7, 9.314], [2.491, 0.258, 4.219], [7.135, 9.967, 10.071], [2.376, 2.909, 2.935], [7.409, 4.175, 0.226], [0.06, 2.153, 7.034], [0.628, 7.135, 9.086], [5.827, 8.08, 8.243], [3.387, 6.992, 10.178], [7.594, 4.315, 4.999], [7.232, 9.748, 2.758], [1.266, 7.057, 5.11], [3.447, 3.98, 9.864], [8.146, 0.658, 6.464], [4.244, 3.801, 6.868], [5.459, 0.369, 7.696], [1.944, 5.272, 2.772], [9.524, 8.273, 6.572], [10.289, 9.353, 3.78], [7.163, 6.265, 6.456], [6.13, 7.009, 3.787], [6.998, 4.089, 8.294], [2.628, 9.741, 0.191], [0.186, 4.208, 4.94], [4.762, 5.015, 1.656], [4.531, 1.238, 9.852]], "Zr": [[3.587, 6.453, 7.248], [6.726, 7.138, 0.292], [9.491, 9.205, 0.861], [10.016, 1.683, 3.663], [1.68, 9.501, 7.484]]}}, "run_times": ["melt and quench on the learned potential PET-MAD-S 1.6 (with VASP's single points, to correct its pressure), 6 runs (100 to 102 atoms): 4,531 to 6,334 s each on 4 vCPUs (AMD EPYC, Intel Xeon).", "r²SCAN+rVV10 relaxation in VASP, 6 runs (100 to 102 atoms): 174 to 436 s each on 16 vCPUs (AMD EPYC, Intel Xeon).", "r²SCAN response to a field in VASP, 4 runs (100 to 102 atoms): 1,120 to 1,624 s each on 16 vCPUs (AMD EPYC).", "r²SCAN+rVV10 force constants in VASP, 4 runs (100 to 102 atoms): 432 to 769 s each on 16 vCPUs (AMD EPYC, Intel Xeon).", "r²SCAN+rVV10 elastic constants in VASP, 6 runs (100 to 102 atoms): 630 to 1,238 s each on 16 vCPUs (AMD EPYC).", "HSE06 levels in VASP, 4 runs (100 to 102 atoms): 115 to 251 s each on 16 vCPUs (AMD EPYC, Intel Xeon).", "r²SCAN optical spectrum in VASP, 4 runs (100 to 102 atoms): 412 to 725 s each on 16 vCPUs (AMD EPYC, Intel Xeon)."]}